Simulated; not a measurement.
{"material": "amorphous SiO₂/largely crystalline HfO₂ with an oxide layer of 75% Tc and 25% Be", "family": "dipole layers between amorphous silica and largely crystalline hafnia", "design": {"dopant": "Be", "codopant": "Tc", "share": 75}, "added_cations_1e14_per_cm2": {"Be": 1.81, "Tc": 5.44}, "method": "Learned potentials made this structure. NEP89 quenched the two films, and PET-MAD relaxed them, and then, with every mass set to 25 u, melted the middle of the stack at 5000 K, held it at 3200 K for 4.5 ps, cooled it to 1400 K in 9 ps and then to 100 K, and relaxed it. r²SCAN at 500 eV (PAW, Γ point, dipole correction) then relaxed it for up to 12 steps, towards 0.12 eV/Å. Atoms tagged 0 stayed where the potentials put them, and those tagged 2 moved as one body. The undoped stacks' and crystalline oxides' values were calculated beforehand in the DFT code, with the same PAW files. A threshold shift is the vacuum step of a blank, which is the same stack with a layer of HfO₂, less this stack's. In trials with Tc alone, no chain of bonds joined the silica to the hafnia in 8 of 11 cells. The shift of such a cell is that of two separate faces with the oxide between them, and not of a bonded gate stack.", "check_against_measurements": "This method missed its check: for six elements, differences between mean shifts were 0.32 V off, where 0.25 was allowed and predicting no change gives 0.44. That supports a large change's direction, and not its size. The other quantities are unchecked. No measured shift was compared for Be. No measured shift was compared for Tc.", "limits": "There is no silicon channel, gate metal or fixed charge, and the layer was put at the interface by hand. The potentials have no explicit long-range electrostatics. PET-MAD's energies favour large dipoles more than r²SCAN's do, so it probably exaggerates differences between layers. The slab's free faces can set its gap. The melt's height is fixed by an assumed volume for each oxide, which the added thickness mostly repeats.", "note": "This is one small glass. Its step scatters from glass to glass by 0.6 to 1.2 V, depending on the layer, so only the mean of many is a prediction. A state's shares are as the DFT code divides it among the atoms, and another division would give other shares.", "zero_of_the_shifts": "The blank only adds HfO₂ to HfO₂, which should shift nothing, yet its vacuum step lies 0.26 ± 0.05 V from that of the stack with no layer, for an unknown cause. So the zero of these shifts is unsure by about that much, and those from the blank were mostly more negative than the measured ones.", "left_out_of_the_mean_because": "the gap was under 0.2 eV", "r2SCAN": {"vacuum_step_hafnia_less_silica_eV": -2.982, "slab_gap_eV": 0.183, "highest_filled_state_shares": {"O": 0.94, "Si": 0.02, "Hf": 0.01, "Tc": 0.01, "Be": 0.01}, "lowest_empty_state_shares": {"O": 0.48, "Si": 0.0, "Hf": 0.03, "Tc": 0.49, "Be": 0.0}, "threshold_shift_V": 2.066, "largest_force_left_eV_per_angstrom": 0.11, "dopants": {"Be": {"effective_coordination_number": 2.62, "oxygen_bond_angstrom": 1.542, "share_of_its_oxygens_on_Si": 0.17, "share_of_its_oxygens_on_Hf": 0.5}, "Tc": {"effective_coordination_number": 4.24, "oxygen_bond_angstrom": 1.754, "share_of_its_oxygens_on_Si": 0.04, "share_of_its_oxygens_on_Hf": 0.48}}, "Si_O_Si_bridges": 46, "oxygens_on_one_Si": 4, "O_O_bonds": 0}, "structure_from_the_learned_potentials": {"cell_angstrom": [10.5, 10.5, 32.0], "elements": "O O O O O O O O O O Si O O Si O Si O Si Si Si O O Si O Si Si O O O O O O O O O Si Si Si Si O O O O Si Si Si Si O O O O O O Si O Si Si Si O Si Si O O O Si O O O O O O O O O Hf O O Hf O O O O Hf Hf O Hf Hf O O O O O O O Hf Hf Hf O O O Hf O O O O Hf O O O O O Hf Hf O O O O Hf O O O Hf Hf O O Hf Hf O O O Hf O Hf O O Hf Hf O Hf O Hf O O O Tc O O O Tc O O O O Be Be Tc Tc O Tc O O O O O O O O Tc O O O O O O O", "tags": "1111110101100110011011001100011111101000000011001010110101000101010000002122121222221111211211111221122111122212122222112121221122222111112122111111111111111111111111111111111", "positions_angstrom": [[4.183, 6.215, 13.651], [4.245, 3.766, 12.667], [9.71, 10.34, 11.242], [1.514, 0.365, 10.01], [10.002, 5.145, 11.359], [6.873, 6.603, 13.19], [4.453, 9.65, 7.122], [10.347, 1.138, 13.598], [8.537, 1.467, 6.674], [8.231, 7.154, 11.018], [3.684, 5.316, 12.426], [7.376, 3.233, 5.361], [0.946, 4.693, 7.362], [3.826, 2.196, 12.661], [5.916, 0.088, 10.916], [6.876, 3.673, 9.284], [5.668, 2.308, 6.886], [6.346, 0.187, 12.471], [1.834, 1.895, 10.46], [7.638, 4.477, 6.402], [7.572, 4.68, 10.335], [6.967, 2.124, 9.758], [7.037, 1.801, 6.146], [3.736, 7.984, 9.181], [0.865, 2.345, 13.17], [10.49, 10.316, 9.848], [4.227, 7.091, 6.775], [0.634, 2.072, 6.954], [2.06, 8.692, 7.256], [1.466, 8.509, 14.144], [4.931, 6.484, 16.922], [4.112, 5.819, 10.893], [6.703, 9.114, 12.78], [0.757, 2.35, 11.561], [10.488, 6.545, 13.425], [10.15, 5.696, 7.386], [10.339, 7.952, 14.181], [1.544, 3.213, 7.692], [5.978, 0.838, 9.533], [6.539, 0.26, 5.769], [0.088, 8.867, 9.088], [5.784, 6.479, 8.751], [7.687, 3.846, 7.9], [4.573, 2.698, 8.012], [6.942, 7.647, 11.994], [4.784, 6.969, 9.963], [0.469, 8.68, 7.506], [9.09, 5.178, 6.261], [5.711, 7.798, 10.957], [5.279, 3.87, 8.926], [5.077, 1.15, 13.041], [10.352, 9.984, 6.73], [3.296, 1.9, 11.145], [9.332, 0.124, 12.801], [9.738, 0.863, 8.861], [0.472, 5.2, 12.663], [5.798, 6.813, 7.144], [8.835, 5.74, 10.398], [4.536, 1.378, 8.967], [9.944, 0.983, 7.26], [3.575, 8.362, 7.592], [8.804, 10.09, 16.299], [6.461, 5.6, 6.315], [7.072, 8.036, 15.748], [6.073, 9.755, 6.985], [7.833, 0.805, 12.833], [9.519, 5.755, 8.879], [6.605, 8.215, 6.833], [3.15, 3.108, 7.351], [6.627, 10.364, 8.401], [1.504, 2.949, 9.279], [10.481, 7.232, 6.989], [4.533, 1.394, 24.822], [2.584, 10.314, 15.952], [1.03, 8.115, 26.212], [1.028, 9.369, 24.628], [6.365, 2.639, 22.705], [6.279, 5.53, 25.111], [2.85, 10.443, 22.926], [1.033, 6.643, 24.824], [6.279, 4.156, 26.582], [8.027, 9.371, 24.629], [9.78, 5.532, 25.111], [4.532, 2.863, 26.213], [4.646, 7.563, 21.023], [1.014, 3.989, 22.481], [2.552, 1.315, 21.391], [0.972, 10.471, 21.122], [8.03, 6.646, 24.821], [5.98, 1.523, 19.636], [2.63, 2.774, 22.805], [1.033, 4.118, 24.632], [9.513, 9.131, 13.429], [9.824, 7.784, 15.65], [2.991, 6.317, 20.916], [1.01, 9.12, 22.567], [5.826, 6.784, 14.913], [2.782, 1.716, 26.639], [2.78, 4.157, 26.59], [9.835, 7.951, 22.694], [9.743, 1.255, 21.329], [9.775, 1.717, 26.639], [2.782, 6.967, 26.639], [4.557, 4.966, 20.991], [8.181, 1.994, 17.58], [6.308, 6.417, 21.17], [5.218, 10.132, 20.787], [6.28, 9.407, 26.587], [8.031, 1.399, 24.813], [4.53, 6.646, 24.82], [2.807, 5.236, 22.95], [9.778, 0.281, 25.112], [4.486, 3.764, 22.576], [6.279, 6.965, 26.638], [9.78, 6.967, 26.637], [4.536, 9.37, 24.626], [4.527, 4.118, 24.63], [2.78, 0.281, 25.111], [9.756, 5.277, 22.989], [4.367, 8.689, 14.738], [1.029, 1.394, 24.828], [4.587, 9.025, 22.421], [4.532, 8.115, 26.211], [9.723, 0.024, 22.977], [2.78, 9.408, 26.58], [8.03, 2.865, 26.208], [8.047, 3.846, 22.511], [6.305, 5.182, 22.932], [8.03, 4.123, 24.626], [6.285, 1.714, 26.636], [8.029, 8.116, 26.213], [9.779, 4.159, 26.583], [6.282, 0.278, 25.111], [2.982, 6.541, 19.029], [6.627, 5.182, 15.812], [9.655, 6.454, 21.298], [7.974, 9.031, 22.53], [7.894, 0.022, 21.173], [1.03, 2.867, 26.216], [4.504, 1.968, 21.53], [2.781, 5.529, 25.116], [9.775, 9.408, 26.584], [6.284, 7.941, 22.826], [4.532, 0.987, 17.362], [10.153, 9.053, 18.846], [2.555, 7.973, 22.179], [3.207, 0.712, 19.528], [8.123, 5.149, 20.983], [6.369, 1.25, 21.329], [4.268, 8.989, 18.364], [6.542, 1.059, 15.627], [0.982, 5.482, 21.041], [6.178, 0.04, 22.952], [3.763, 6.94, 17.81], [8.49, 8.383, 16.121], [2.775, 8.777, 15.343], [4.684, 0.087, 18.756], [8.886, 8.238, 18.065], [6.49, 5.282, 17.645], [9.631, 0.148, 19.292], [6.627, 10.188, 18.137], [2.696, 7.628, 16.602], [7.986, 7.673, 20.977], [5.841, 3.792, 18.068], [7.986, 2.368, 20.996], [6.178, 6.303, 19.134], [8.157, 5.218, 17.914], [7.527, 0.605, 16.903], [0.199, 8.01, 20.186], [0.923, 9.229, 17.78], [0.338, 3.835, 13.589], [2.044, 5.293, 12.296], [9.782, 2.753, 22.746], [0.941, 2.508, 20.919], [2.44, 2.026, 13.581]]}, "structure_after_r2SCAN": {"cell_angstrom": [10.5, 10.5, 32.0], "elements": "O O O O O O O O O O Si O O Si O Si O Si Si Si O O Si O Si Si O O O O O O O O O Si Si Si Si O O O O Si Si Si Si O O O O O O Si O Si Si Si O Si Si O O O Si O O O O O O O O O Hf O O Hf O O O O Hf Hf O Hf Hf O O O O O O O Hf Hf Hf O O O Hf O O O O Hf O O O O O Hf Hf O O O O Hf O O O Hf Hf O O Hf Hf O O O Hf O Hf O O Hf Hf O Hf O Hf O O O Tc O O O Tc O O O O Be Be Tc Tc O Tc O O O O O O O O Tc O O O O O O O", "tags": "1111110101100110011011001100011111101000000011001010110101000101010000002122121222221111211211111221122111122212122222112121221122222111112122111111111111111111111111111111111", "positions_angstrom": [[4.088, 6.202, 13.58], [4.191, 3.745, 12.665], [9.71, 10.306, 11.23], [1.513, 0.351, 10.004], [9.951, 5.106, 11.357], [6.826, 6.588, 13.226], [4.453, 9.65, 7.122], [10.327, 1.064, 13.584], [8.537, 1.467, 6.674], [8.205, 7.137, 11.047], [3.612, 5.272, 12.359], [7.376, 3.233, 5.361], [0.946, 4.693, 7.362], [3.791, 2.169, 12.649], [5.913, 0.055, 10.902], [6.876, 3.673, 9.284], [5.668, 2.308, 6.886], [6.303, 0.153, 12.458], [1.82, 1.881, 10.442], [7.638, 4.477, 6.402], [7.544, 4.696, 10.335], [6.961, 2.127, 9.779], [7.037, 1.801, 6.146], [3.736, 7.984, 9.181], [0.834, 2.285, 13.156], [10.488, 10.311, 9.832], [4.227, 7.091, 6.775], [0.634, 2.072, 6.954], [2.06, 8.692, 7.256], [1.346, 8.447, 14.079], [4.655, 6.365, 16.849], [4.051, 5.778, 10.845], [6.612, 9.076, 12.811], [0.738, 2.314, 11.551], [10.415, 6.453, 13.458], [10.15, 5.696, 7.386], [10.211, 7.883, 14.141], [1.544, 3.213, 7.692], [5.978, 0.838, 9.533], [6.539, 0.26, 5.769], [0.088, 8.867, 9.088], [5.784, 6.479, 8.751], [7.687, 3.846, 7.9], [4.573, 2.698, 8.012], [6.903, 7.617, 12.002], [4.756, 6.94, 9.943], [0.469, 8.68, 7.506], [9.09, 5.178, 6.261], [5.659, 7.73, 10.992], [5.279, 3.87, 8.926], [5.044, 1.126, 13.026], [10.352, 9.984, 6.73], [3.277, 1.888, 11.135], [9.297, 0.079, 12.767], [9.738, 0.863, 8.861], [0.414, 5.131, 12.654], [5.798, 6.813, 7.144], [8.813, 5.738, 10.382], [4.536, 1.378, 8.967], [9.944, 0.983, 7.26], [3.575, 8.362, 7.592], [8.563, 10.013, 16.369], [6.461, 5.6, 6.315], [6.886, 7.942, 15.816], [6.073, 9.755, 6.985], [7.799, 0.751, 12.819], [9.519, 5.755, 8.879], [6.605, 8.215, 6.833], [3.15, 3.108, 7.351], [6.627, 10.364, 8.401], [1.504, 2.949, 9.279], [10.481, 7.232, 6.989], [4.148, 1.341, 24.758], [2.329, 10.234, 15.955], [0.646, 8.062, 26.147], [0.643, 9.316, 24.564], [6.024, 2.586, 22.661], [5.894, 5.478, 25.047], [2.46, 10.398, 22.849], [0.648, 6.59, 24.759], [5.894, 4.103, 26.517], [7.642, 9.318, 24.564], [9.395, 5.479, 25.047], [4.147, 2.81, 26.149], [4.266, 7.525, 20.955], [0.646, 3.95, 22.411], [2.179, 1.272, 21.313], [0.618, 10.45, 21.041], [7.645, 6.593, 24.757], [5.596, 1.638, 19.645], [2.26, 2.733, 22.726], [0.648, 4.065, 24.567], [9.406, 9.071, 13.394], [9.676, 7.77, 15.617], [2.63, 6.27, 20.821], [0.633, 9.062, 22.483], [5.666, 6.748, 14.838], [2.397, 1.663, 26.575], [2.395, 4.104, 26.525], [9.443, 7.899, 22.687], [9.402, 1.237, 21.267], [9.39, 1.664, 26.574], [2.397, 6.914, 26.575], [4.168, 4.89, 20.924], [7.955, 1.981, 17.49], [5.94, 6.38, 21.039], [4.908, 10.104, 20.698], [5.895, 9.354, 26.522], [7.646, 1.346, 24.748], [4.145, 6.593, 24.756], [2.442, 5.184, 22.883], [9.393, 0.228, 25.048], [4.105, 3.738, 22.528], [5.894, 6.912, 26.574], [9.395, 6.914, 26.573], [4.151, 9.317, 24.562], [4.142, 4.066, 24.566], [2.395, 0.228, 25.047], [9.374, 5.232, 22.927], [4.198, 8.638, 14.78], [0.644, 1.341, 24.764], [4.209, 8.989, 22.348], [4.147, 8.062, 26.147], [9.342, -0.02, 22.883], [2.396, 9.355, 26.516], [7.645, 2.812, 26.143], [7.696, 3.844, 22.457], [5.922, 5.121, 22.855], [7.645, 4.07, 24.561], [5.9, 1.661, 26.572], [7.644, 8.063, 26.148], [9.394, 4.106, 26.518], [5.898, 0.226, 25.046], [2.649, 6.416, 18.932], [6.384, 5.082, 15.752], [9.295, 6.433, 21.253], [7.586, 8.984, 22.474], [7.463, 0.021, 21.118], [0.645, 2.814, 26.151], [4.158, 1.855, 21.588], [2.396, 5.476, 25.052], [9.39, 9.355, 26.519], [5.901, 7.92, 22.763], [4.24, 0.997, 17.247], [9.915, 9.04, 18.891], [2.187, 7.928, 22.134], [2.912, 0.795, 19.457], [7.772, 5.125, 20.929], [6.023, 1.267, 21.277], [3.906, 9.036, 18.29], [6.328, 0.961, 15.583], [0.606, 5.45, 20.988], [5.797, 0.001, 22.891], [3.395, 6.689, 17.652], [8.312, 8.311, 16.034], [2.586, 8.71, 15.331], [4.348, 0.107, 18.65], [8.765, 8.112, 18.084], [6.202, 5.196, 17.556], [9.236, 0.1, 19.291], [6.296, 10.254, 18.164], [2.397, 7.533, 16.562], [7.629, 7.66, 20.915], [5.564, 3.706, 17.984], [7.632, 2.356, 20.932], [5.821, 6.217, 19.084], [7.851, 5.188, 17.922], [7.287, 0.568, 16.892], [-0.074, 8.032, 20.293], [0.732, 9.271, 17.902], [0.3, 3.77, 13.587], [1.976, 5.238, 12.262], [9.415, 2.716, 22.693], [0.568, 2.48, 20.864], [2.408, 1.974, 13.571]]}, "run_times": ["melt and quench of 2 cells with the learned potential PET-MAD, 64 runs (175 atoms): 2,237 to 7,540 s each on 4 vCPUs (AMD EPYC, Intel Xeon).", "r²SCAN relaxation, 126 runs (175 atoms): 213 to 1,659 s each on 16 vCPUs (AMD EPYC, Intel Xeon).", "HSE06 single point, 3 runs (175 atoms): 982 to 1,616 s each on 16 vCPUs (AMD EPYC, Intel Xeon)."]}